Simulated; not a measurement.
{"formula": "GaSbTe3", "space_group": "P2_1/m", "property": "infrared spectrum", "method": {"name": "r²SCAN+rVV10, from the harmonic vibrations at Γ and the Born charges, with the response to a field in r²SCAN", "program": "dft", "known_error": "In our tests of r²SCAN on 200 measured infrared and Raman lines of 41 crystals, half of the frequencies were within 1.6% and nine in ten within 7%, soft ones worst, but no intensity was compared with a measurement."}, "notes": ["By symmetry, the optical modes are 10Ag + 5Bg, seen in Raman spectra alone; and 4Au + 8Bu, seen in infrared spectra alone.", "Only a few kinds of bond are examined in naming a mode's motion, so it may also stretch others.", "The lines are at their harmonic, transverse frequencies. Stability away from Γ wasn't calculated. Intensities are areas, averaged over directions and for a mole of the formula as it's written. A relative one has the largest as 100, and is null where symmetry forbids the line. Brackets give the direction of the field that is absorbed. Only the main shares of the kinetic energy are given.", "The values leave out spin–orbit coupling.", "The remaining notes are on the crystal's structure and ground state.", "Without spin–orbit coupling, a narrow gap in r²SCAN+rVV10 of a compound of Sb, Te, Hg or Tl can be too wide as well as too narrow."], "caution": "Some of these results are doubtful; see the notes after them.", "structure": {"cell": {"a": 6.896, "b": 4.231, "c": 11.515, "beta": 98.62}, "sites": [["Ga", "2e", 0.0194, 0.25, 0.2578], ["Sb", "2e", 0.4421, 0.25, 0.8255], ["Te", "2e", 0.1213, 0.25, 0.6342], ["Te", "2e", 0.3933, 0.25, 0.3248], ["Te", "2e", 0.7932, 0.25, 0.0538]], "relaxed_in": "r²SCAN+rVV10", "starting_structure": "a calculated one from the Alexandria database"}, "values": {"infrared_active_lines": 12, "strongest_line_cm-1": null}, "ground_state": {"method": "r²SCAN+rVV10", "program": "dft", "energy_above_hull_meV_per_atom": 45, "magnetic_order": "none"}, "notes_on_the_results": {"notes": ["In r²SCAN+rVV10 the gap is only 0.22 eV, under the 0.3 eV that we ask of an infrared spectrum. So the spectrum's numbers are only as calculated, and none but the number of lines counts as a value.", "The Born charges, as means over directions and each element's atoms, are 2.85 for Ga, 4.52 for Sb and −2.45 for Te. A line's dipole needn't follow from the mean Born charges, since their principal values run from 1.20 to 4.81 for Ga, from 2.53 to 7.40 for Sb and from −4.04 to −0.70 for Te.", "The lowest vibration at Γ, at 19 cm⁻¹, is too near zero to tell whether the crystal would distort."]}, "run_times": {"this_property": ["r²SCAN+rVV10 finite-difference Γ-point phonons with their ground state (10 atoms, 126 k-points): 4.5 min on 16 vCPUs (Intel Xeon).", "r²SCAN DFPT permittivity and Born charges with their ground state (10 atoms, 126 k-points, 480-point k-mesh for the density and further k-points of its own for the field's response): 61 s on 16 vCPUs (AMD EPYC).", "Together these used 88 vCPU-minutes."]}}